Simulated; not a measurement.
{"formula": "FeAl(BO3)2", "space_group": "R-3", "property": "Raman spectrum", "method": {"name": "harmonic modes at Γ, from force constants by displacements in r²SCAN+U, and Raman tensors by perturbation theory in PBEsol, with Placzek's formula for a powder's areas at 532 nm and 300 K, off resonance", "program": "The DFT code, with our own scripts for the modes, their symmetries and their areas", "known_error": "In our tests on 11 magnets with a gap, ten of them with a U, half of 62 measured Raman lines were met within 1.2%, and nine in ten within 3.8%."}, "notes": ["Strongest means of largest area. Widths aren't calculated, and a narrow line may stand taller.", "At third order the DFT code takes a magnet only in a GGA without a U, whose gap is usually far too narrow, and the response may then be several times too large. So the lines' areas, the permittivity and any longitudinal frequency are unsettled, and nothing that rests on them counts as a value.", "Only a few kinds of bond are examined in naming a mode's motion, so it may also stretch others.", "The magnetic order has less symmetry than the atoms, and the modes are averaged over its domains, so any splitting that it causes is left out.", "Scattering by magnons is left out.", "The remaining notes are on the crystal's structure and ground state.", "In our tests on oxides, the gap in r²SCAN with a U missed measured ones by 0.5 eV on average, and was about as often too wide as too narrow.", "r²SCAN+U can choose the wrong magnetic order, or give one to a crystal that really has none."], "caution": "Some of these results are doubtful; see the notes after them.", "structure": {"cell": {"a": 4.551, "c": 14.162}, "sites": [["Fe", "3a", 0, 0, 0], ["Al", "3b", 0, 0, 0.5], ["B", "6c", 0, 0, 0.2462], ["O", "18f", 0.0141, 0.3093, 0.2468]], "relaxed_in": "r²SCAN+U (U = 2.5 eV on Fe)", "starting_structure": "a calculated one from the Alexandria database"}, "values": {"lines_allowed_by_symmetry": 8, "strongest_line_cm-1": null, "strongest_line_percent_of_area": null, "strongest_line_efficiency_1e-9_per_cm_per_sr": null, "total_efficiency_1e-9_per_cm_per_sr": null, "lines": [{"frequency_cm-1": 294, "symmetry": "Eg", "area_percent_of_strongest": null, "kinetic_energy_and_motion": "O 85%; shifts BO₃ groups"}, {"frequency_cm-1": 407, "symmetry": "Ag", "area_percent_of_strongest": null, "kinetic_energy_and_motion": "O 76%, B 24%; shifts BO₃ groups"}, {"frequency_cm-1": 415, "symmetry": "Eg", "area_percent_of_strongest": null, "kinetic_energy_and_motion": "O 98%; turns BO₃ groups"}, {"frequency_cm-1": 517, "symmetry": "Ag", "area_percent_of_strongest": null, "kinetic_energy_and_motion": "O 76%, B 24%; turns BO₃ groups"}, {"frequency_cm-1": 663, "symmetry": "Eg", "area_percent_of_strongest": null, "kinetic_energy_and_motion": "O 92%; bends BO₃ groups"}, {"frequency_cm-1": 749, "symmetry": "Ag", "area_percent_of_strongest": null, "kinetic_energy_and_motion": "B 52%, O 48%; bends BO₃ groups"}, {"frequency_cm-1": 938, "symmetry": "Ag", "area_percent_of_strongest": null, "kinetic_energy_and_motion": "O 100%; stretches B–O symmetrically"}, {"frequency_cm-1": 1249, "symmetry": "Eg", "area_percent_of_strongest": null, "kinetic_energy_and_motion": "B 76%, O 24%; stretches B–O antisymmetrically"}], "optical_modes_by_where_symmetry_allows_them": {"Raman": "4Ag + 4Eg", "infrared": "5Au + 5Eu"}, "mean_electronic_permittivity_in_PBEsol": null}, "ground_state": {"method": "r²SCAN+U", "program": "dft", "energy_above_hull_meV_per_atom": 5, "magnetic_order": "antiferromagnetic"}, "notes_on_the_results": {"notes": ["By the unsettled areas, the line of largest area, at 1249 cm⁻¹ and of symmetry Eg, has an efficiency of 774 × 10⁻⁹ per cm and steradian, and 28% of the area of all the lines. Together, they have 2749 × 10⁻⁹ per cm and steradian.", "The line at 663 cm⁻¹ is 73% as strong as the strongest, so the calculation's error could make them change places.", "With a least direct gap of only 0.86 eV in PBEsol, the Raman strengths are rough, and in our test a gap of 1.2 eV gave ZnO the wrong strongest line. They grow fast as a gap narrows, so any error in the gap shows in them, and a laser of 2.33 eV that is near the real gap, or above it, gives other strengths, by resonance.", "A separate calculation of its harmonic spectrum, by frozen waves, found no imaginary mode at its own wavevectors."]}, "run_times": {"this_property": ["r²SCAN+U finite-difference Γ-point phonons with their ground state (20 atoms, 90 k-points, spin-polarised): 4.1 min on 16 vCPUs (Intel Xeon).", "PBEsol single point (20 atoms, 60 k-points, spin-polarised): 16 s on 4 vCPUs (Intel Xeon).", "PBEsol single point (20 atoms, 224 k-points, spin-polarised): 14 s on 16 vCPUs (Intel Xeon).", "PBEsol DFPT Raman tensors and χ⁽²⁾ with their ground state (20 atoms, 100 k-points, 144-point k-mesh for the field's response in a reduced basis, spin-polarised): 36 min on 16 vCPUs (Intel Xeon).", "PBEsol single point with band energies, 3 runs (20 atoms, 224 k-points, spin-polarised): from 12 s (bands at 371 k-points) to 21 s (bands at 30 k-points) on 16 vCPUs, summing to 45 s.", "Together these used 11 vCPU-hours."]}}